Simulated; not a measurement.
{"formula": "Sr2PtSi3", "space_group": "Fmmm", "property": "plasma frequency and Fermi velocity", "method": {"name": "r²SCAN", "program": "The DFT code and BoltzTraP2 26.3.1", "known_error": "In our tests on 28 metals, its plasma frequencies missed the measured ones by 13% in the median and were mostly too high, most of all in the magnets Fe and FeSn, at 1.7 and 2.6 times the measured."}, "notes": ["BoltzTraP2 interpolated the bands from 2533 irreducible k-points. The sums over the Fermi surface are at 300 K, without spin–orbit coupling. The plasma frequency is Drude's, unscreened. All electrons are taken to have one mean free path λ, which isn't calculated. Correlations that make electrons heavier are left out."], "values": {"plasma_frequency_eV": 3.08, "rms_fermi_velocity_1e5_m_per_s": 4.91, "resistivity_times_mean_free_path_1e-16_ohm_m2": 26.6, "lowest_plasma_frequency_eV": 1.75, "highest_plasma_frequency_eV": 3.75, "resistivity_times_mean_free_path_along_best_axis_1e-16_ohm_m2": 18.5, "resistivity_times_mean_free_path_along_worst_axis_1e-16_ohm_m2": 64.5}, "structure": {"cell": {"a": 8.276, "b": 9.339, "c": 14.334}, "sites": [["Sr", "8f", 0.25, 0.25, 0.25], ["Sr", "8h", 0, 0.2466, 0], ["Pt", "8i", 0, 0, 0.167], ["Si", "8i", 0, 0, 0.3328], ["Si", "16n", 0.2493, 0, 0.0839]], "relaxed_in": "r²SCAN", "starting_structure": "a calculated one from the Alexandria database"}, "ground_state": {"method": "r²SCAN", "program": "dft", "energy_above_hull_meV_per_atom": 0, "magnetic_order": "none"}, "notes_on_the_results": {"notes": ["The plasma frequency is 3.75 eV along c, 3.37 along a and 1.75 along b, with a root mean square of 3.08. On their own k-mesh, these sums have 0.35 states per eV and atom at the Fermi level.", "The resistivity times λ is 18.5 × 10⁻¹⁶ Ω m² along c, 23.1 along a and 64.5 along b, with a harmonic mean of 26.6."]}, "run_times": {"this_property": ["r²SCAN single point with band energies, 10 runs (12 atoms, 189 k-points): from 9 s (bands at 62 k-points) to 56 s (bands at 1,267 k-points) on 16 vCPUs, summing to 4.4 min.", "BoltzTraP2, band interpolation and Boltzmann transport, 5 runs (12 atoms, 6 bands): from 3 s (381 irreducible k-points) to 37 s (2,533 irreducible k-points) on 4 vCPUs (AMD EPYC), summing to 55 s.", "Together these used 74 vCPU-minutes."]}}